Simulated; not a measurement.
{"formula": "CeRu2Ge2", "space_group": "I4/mmm", "property": "magnetic moments under pressure", "method": {"name": "r²SCAN, from cells of slightly less and more volume with the shape and atoms relaxed, at 0 K", "program": "dft", "known_error": "In our tests of r²SCAN on three strongly magnetic metals, the net moment's fall with pressure was within 12% of the measured one in two of them, but three times too small in YFe₂, and in 29 crystals whose d ln m/d ln V was 1 or more, another meta-GGA found no magnetic order in half, and typically differed by a factor of two in the rest."}, "notes": ["The remaining notes are on the crystal's structure and ground state.", "r²SCAN leaves the 4f electron of trivalent Ce at the Fermi level, which can make an insulator a metal. A partly filled 4f shell has several states in r²SCAN, and a calculation can end in one that is up to 0.1 eV per atom above the lowest.", "r²SCAN can give a metal moments that are too large, or that the real one lacks, and can choose the wrong order."], "caution": "Some of these results are doubtful; see the notes after them.", "structure": {"cell": {"a": 4.283, "c": 9.952}, "sites": [["Ce", "2a", 0, 0, 0], ["Ru", "4d", 0, 0.5, 0.25], ["Ge", "4e", 0, 0, 0.3662]], "relaxed_in": "r²SCAN", "starting_structure": "a calculated one from the Materials Project"}, "values": {"log_moment_slope_with_log_volume": 0.9, "hydrostatic_bulk_modulus_GPa": 127}, "ground_state": {"method": "r²SCAN", "program": "dft", "energy_above_hull_meV_per_atom": 0, "magnetic_order": "ferromagnetic"}, "notes_on_the_results": {"notes": ["With 2% less and more volume (steps of 0.02 in ln V), and the shape and atoms relaxed, in the same magnetic order, the pressure changes by +2.68 and −2.39 GPa, which is a bulk modulus of 127 GPa. Each 1% of volume changes a by 0.27% and c by 0.45%.", "The integral of the spin density's size, which is 0.24 μB per atom, changes by −1.93% when squeezed and by +1.67% when stretched, so d ln m/d ln V is 0.90. The net moment changes by −0.011 and +0.010 μB per formula unit.", "Its elastic constants didn't settle whether the structure is mechanically stable, and these results are for it with its symmetry kept."]}, "run_times": {"this_property": ["r²SCAN relaxation in a fixed cell, 5 runs (5 atoms, 972 k-points, spin-polarised): from 43 s (2 steps) to 1.7 min (3 steps) on 16 vCPUs (AMD EPYC), summing to 5.8 min."]}}